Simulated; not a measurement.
{"formula": "NiAm6Si2S14", "space_group": "P3", "property": "band gap", "method": {"name": "HSE06, without phonons or spin–orbit coupling", "program": "our DFT code", "known_error": "We have no test on such magnets, and in our tests on four magnetic dioxides of actinides HSE06 missed the measured gap by 0.3 eV on average."}, "notes": ["With americium this gap may depend on the code: in our one test, of its diiodide, VASP's was 0.4 eV narrower than our DFT code's.", "HSE06 can open a false gap in a magnetic chalcogenide, pnictide or intermetallic compound of V, Cr, Fe, Co or Ni that is really a metal, or make a real gap far too wide: in one of our tests three times the measured one.", "HSE06 with spin–orbit coupling isn't set up here for magnets.", "Spin–orbit coupling, which is left out, splits a partly filled f shell, and may change this gap markedly.", "The remaining notes are on the crystal's structure and ground state.", "Nearly all the compounds of Am from which the hull is built are copies of like elements' compounds, so a missing competing phase is likelier than usual.", "A partly filled 5f shell has several states in r²SCAN, and a calculation can end in one that is up to 0.1 eV per atom above the lowest, with another gap and another ranking of the magnetic orders. In our tests against measurement, r²SCAN bound trivalent americium too weakly, by about 0.8 eV for each Am atom, and tetravalent by 0.4. So it can make americium divalent where it really isn't.", "The ground state's moments on americium are the spins alone, without the orbital moments that spin–orbit coupling brings. In trivalent americium, the usual kind, the orbital moment cancels the spin, so americium may really have no moment.", "r²SCAN puts the filled 5f levels of americium too high and the empty ones too low, which can close a gap, and then makes its magnetic order unreliable.", "Without a U, r²SCAN can turn an insulating sulfide or selenide with moments into a metal, as r²SCAN did GaV₄S₈ in our tests, though most such metals had no gap in HSE06 either.", "r²SCAN can give a metal moments that are too large, or that the real one lacks, and can choose the wrong order."], "structure": {"cell": {"a": 10.022, "c": 5.698}, "sites": [["Ni", "1a", 0, 0, -0.0008], ["Am", "3d", 0.1236, 0.3515, 0.7339], ["Am", "3d", 0.3543, 0.2341, 0.2262], ["Si", "1b", "1/3", "2/3", 0.1457], ["Si", "1c", "2/3", "1/3", 0.6443], ["S", "1b", "1/3", "2/3", 0.5103], ["S", "1c", "2/3", "1/3", 0.0106], ["S", "3d", 0.0806, 0.2392, 0.2286], ["S", "3d", 0.1103, 0.5861, 0.9987], ["S", "3d", 0.2399, 0.155, 0.7579], ["S", "3d", 0.5205, 0.1098, 0.5013]], "relaxed_in": "r²SCAN", "starting_structure": "a guess, made by putting other elements into another crystal's structure, with its cell estimated from like compounds, by learned potentials and a fit to DFT's volumes"}, "values": {"band_gap_eV": 1.19, "gap_type": "direct", "valence_top_at": "M", "conduction_bottom_at": "M", "least_direct_gap_eV": 1.19, "band_gap_with_spin_orbit_eV": null}, "ground_state": {"method": "r²SCAN", "program": "our DFT code", "energy_above_hull_meV_per_atom": 0, "band_gap_eV": 0.0, "band_gap_with_spin_orbit_eV": 0.0, "magnetic_order": "ferrimagnetic"}, "notes_on_the_results": {"notes": ["Both edges belong to the majority spin.", "The valence bands are as high at Γ, to within 0.01 eV.", "The conduction bands are as low at K, to within 0.01 eV.", "The structure was relaxed as a metal's, since r²SCAN leaves it no gap.", "The remaining notes are on the crystal's structure and ground state.", "Spin–orbit coupling takes the ground state's density of states at the Fermi level from 0.34 to 0.48 per eV per atom."]}, "run_times": {"this_property": ["Our DFT code, HSE06 single point with band energies, 2 runs (23 atoms, 36 k-points, bands at 5 k-points, spin-polarised): 24 to 44 min each on 32 vCPUs (Intel Xeon).", "Our DFT code, PBEsol+U single point, 2 runs (23 atoms, 9 k-points, spin-polarised): 42 s to 7.1 min each on 4 vCPUs (Intel Xeon).", "Our DFT code, PBEsol+U search for the lowest filling of the orbitals (23 atoms, 9 k-points, spin-polarised, light settings): 8.2 min on 4 vCPUs (Intel Xeon).", "Together these used 38 vCPU-hours."]}}